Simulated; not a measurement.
{"formula": "Ag8In4Ga", "space_group": "Pmm2", "property": "plasma frequency and Fermi velocity", "method": {"name": "r²SCAN", "program": "The DFT code and BoltzTraP2 26.3.1", "known_error": "In our tests on 28 metals, its plasma frequencies missed the measured ones by 13% in the median and were mostly too high, most of all in the magnets Fe and FeSn, at 1.7 and 2.6 times the measured."}, "notes": ["BoltzTraP2 interpolated the bands from 6699 irreducible k-points. The sums over the Fermi surface are at 300 K, without spin–orbit coupling. The plasma frequency is Drude's, unscreened. All electrons are taken to have one mean free path λ, which isn't calculated. Correlations that make electrons heavier are left out."], "structure": {"cell": {"a": 3.836, "b": 4.338, "c": 15.37}, "sites": [["Ag", "1a", 0, 0, 0], ["Ag", "1a", 0, 0, 0.2753], ["Ag", "1b", 0, 0.5, 0.4246], ["Ag", "1b", 0, 0.5, 0.7219], ["Ag", "1c", 0.5, 0, 0.138], ["Ag", "1c", 0.5, 0, 0.7133], ["Ag", "1d", 0.5, 0.5, 0.2757], ["Ag", "1d", 0.5, 0.5, 0.5712], ["In", "1a", 0, 0, 0.5747], ["In", "1b", 0, 0.5, 0.1255], ["In", "1c", 0.5, 0, 0.4132], ["In", "1d", 0.5, 0.5, 0.9142], ["Ga", "1a", 0, 0, 0.8341]], "relaxed_in": "r²SCAN", "starting_structure": "a calculated one from the Alexandria database"}, "values": {"plasma_frequency_eV": 6.18, "rms_fermi_velocity_1e5_m_per_s": 9.69, "resistivity_times_mean_free_path_1e-16_ohm_m2": 13.1, "lowest_plasma_frequency_eV": 5.03, "highest_plasma_frequency_eV": 6.85, "resistivity_times_mean_free_path_along_best_axis_1e-16_ohm_m2": 11.1, "resistivity_times_mean_free_path_along_worst_axis_1e-16_ohm_m2": 18.6}, "ground_state": {"method": "r²SCAN", "program": "dft", "energy_above_hull_meV_per_atom": 77, "magnetic_order": "none"}, "notes_on_the_results": {"notes": ["The plasma frequency is 6.85 eV along b, 6.51 along a and 5.03 along c, with a root mean square of 6.18. On their own k-mesh, these sums have 0.31 states per eV and atom at the Fermi level.", "The resistivity times λ is 11.1 × 10⁻¹⁶ Ω m² along b, 11.7 along a and 18.6 along c, with a harmonic mean of 13.1."]}, "run_times": {"this_property": ["r²SCAN single point with band energies, 23 runs (13 atoms, 168 k-points): from 13 s (bands at 70 k-points) to 4.1 min (bands at 744 k-points) on 16 vCPUs, summing to 41 min.", "BoltzTraP2, band interpolation and Boltzmann transport, 5 runs (13 atoms, 10 bands): from 13 s (70 irreducible k-points) to 85 s (2,574 irreducible k-points) on 4 vCPUs (AMD EPYC), summing to 3.0 min.", "BoltzTraP2, band interpolation and Boltzmann transport (13 atoms, 10 bands, 6,699 irreducible k-points): 2.8 min on 32 vCPUs (Intel Xeon).", "Together these used 13 vCPU-hours."]}}